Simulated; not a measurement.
{"formula": "CuAl2AsSe2", "space_group": "I-4m2", "property": "electronic permittivity and Born charges", "method": {"name": "HSE06 perturbation theory, with the ions held, on the structure from r²SCAN", "program": "dft", "known_error": "In our tests of HSE06 on 19 crystals without moments, the electronic permittivity was typically 2% from the measured one, and at worst 35% too low."}, "notes": ["Those differ slightly, which adds to the error of any difference between the runs, and can by itself fail a check.", "The indices and the reflectance, at normal incidence, hold well below the gap and above the vibrations, and the polarisability is by Clausius and Mossotti's relation. A single permittivity is a mean over directions, and the single index and the reflectance follow from the mean electronic permittivity. The principal indices are listed lowest first, and the birefringence is their spread.", "Tensors have x along a and y in the plane of a and b, and a Born tensor is that of the atom at its site's listed position, with a row for each direction of the field.", "The structure's stability wasn't tested in HSE06.", "The remaining notes are on the crystal's structure and ground state.", "r²SCAN puts Cu's and Ag's filled d levels too high, so such a compound's gap is typically 0.6 to 1.1 eV too narrow, and can close."], "caution": "Some of these results are doubtful; see the notes after them.", "values": {"electronic_permittivity": 6.85, "refractive_index": 2.62, "principal_refractive_indices": [2.611, 2.611, 2.632], "birefringence": 0.02, "reflectance_below_the_gap": 0.2, "electronic_polarisability_Å3_per_formula_unit": 20.9, "electronic_permittivity_tensor": [[6.82, 0, 0], [0, 6.82, 0], [0, 0, 6.93]], "born_charges_e": [{"site": "Cu", "mean": 0.87, "tensor": [[0.81, 0, 0], [0, 0.81, 0], [0, 0, 0.97]]}, {"site": "Al", "mean": 2.33, "tensor": [[2.5, 0, 0], [0, 2.34, 0], [0, 0, 2.14]]}, {"site": "As", "mean": -1.99, "tensor": [[-2.05, 0, 0], [0, -2.05, 0], [0, 0, -1.88]]}, {"site": "Se", "mean": -1.77, "tensor": [[-1.29, 0, 0], [0, -2.31, 0], [0, 0, -1.69]]}]}, "structure": {"cell": {"a": 3.954, "c": 16.907}, "sites": [["Cu", "2a", 0, 0, 0], ["Al", "4e", 0, 0, 0.3344], ["As", "2c", 0, 0.5, 0.25], ["Se", "4f", 0, 0.5, 0.5819]], "relaxed_in": "r²SCAN", "starting_structure": "a calculated one, made by putting other elements into a structure from the Materials Project or the Crystallography Open Database and relaxing it with the learned potential PET-OMat"}, "ground_state": {"method": "r²SCAN", "program": "dft", "energy_above_hull_meV_per_atom": 13, "magnetic_order": "none"}, "notes_on_the_results": {"notes": ["Where the gap without exact exchange is narrow or closed, as it is here, HSE06's electronic permittivity can be far off."]}, "run_times": {"this_property": ["HSE06 single point (6 atoms, 64 k-points): 13 s on 16 vCPUs (AMD EPYC).", "HSE06 DFPT permittivity and Born charges with their ground state (6 atoms, 64 k-points): 13 min on 16 vCPUs (AMD EPYC).", "HSE06 DFPT permittivity and Born charges with their ground state (6 atoms, 243 k-points, 400-point k-mesh for the field's response in a reduced basis, 1,176-point k-mesh for the sum of the electric susceptibility, 18-point k-mesh for the exact exchange in that response): 5.0 min on 32 vCPUs (AMD EPYC).", "r²SCAN DFPT permittivity and Born charges with their ground state (6 atoms, 64 k-points): 69 s on 4 vCPUs (AMD EPYC).", "r²SCAN DFPT permittivity and Born charges with their ground state (6 atoms, 243 k-points, further k-points of its own for the field's response): 20 s on 16 vCPUs (AMD EPYC).", "Together these used 6.3 vCPU-hours."]}}